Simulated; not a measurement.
{"formula": "Na3AmF8", "space_group": "I4/mmm", "property": "effective masses", "method": {"name": "r²SCAN without spin–orbit coupling or phonons, as the bare bands' conductivity masses, averaged over each edge's carriers at 300 K", "program": "Our DFT code and BoltzTraP2 26.3.1"}, "notes": ["A carrier's mass is the harmonic mean over directions.", "The distance to the next band is the least at one k-point, among the states within 0.1 eV of the edge.", "The masses are averaged over magnetic domains.", "A density-of-states mass is that of one band with both spins which would hold as many carriers.", "The moments are held in their order, which a real crystal may have lost at 300 K. Another order, even of nearly the same energy, can halve or double a heavy mass.", "Values are capped at 50 mₑ. A heavier mass is only rough, and the interpolation's noise can make it far too light.", "In reality an actinide's 5f bands are much changed by spin–orbit coupling and by correlation, which are left out, so the figures for any edge that is made of them are only a rough guide.", "Coordinates of k are in the reciprocal axes of the conventional cell.", "The remaining notes are on the crystal's structure and ground state.", "Nearly all the compounds of Am from which the hull is built are copies of like elements' compounds, so a missing competing phase is likelier than usual.", "A partly filled 5f shell has several states in r²SCAN, and a calculation can end in one that is up to 0.1 eV per atom above the lowest, with another gap and another ranking of the magnetic orders. In our tests against measurement, r²SCAN bound trivalent americium too weakly, by about 0.8 eV for each Am atom, and tetravalent by 0.4. So it can make americium divalent where it really isn't.", "r²SCAN puts the filled 5f levels of americium too high and the empty ones too low, so the real gap may be much wider than r²SCAN's, as it was by 1.5 to 2 eV in our tests of three dioxides.", "r²SCAN can choose the wrong magnetic order, or give one to a crystal that really has none."], "caution": "Some of these results are doubtful; see the notes after them.", "structure": {"cell": {"a": 5.397, "c": 10.652}, "sites": [["Na", "2a", 0, 0, 0], ["Na", "4d", 0, 0.5, 0.25], ["Am", "2b", 0, 0, 0.5], ["F", "16m", 0.2336, 0.2336, 0.3831]], "relaxed_in": "r²SCAN", "starting_structure": "a calculated one, made by putting other elements into a structure from the Materials Project or the Crystallography Open Database, with its cell estimated from like compounds, by learned potentials and a fit to DFT's volumes"}, "values": {"electron_mass_mₑ": 9.2, "electron_masses_by_direction_mₑ": {"in the ab plane": 7.9, "along c": 13}, "electron_density_of_states_mass_mₑ": 6.3, "effective_density_of_conduction_states_at_300_K_per_cm3": 4e+20, "conduction_bottom_at": "zone-boundary point k = (0, 0, 1)", "distance_to_the_next_conduction_band_of_its_spin_eV": 0.0, "distance_to_the_conduction_bottom_of_the_other_spin_eV": 1.43, "hole_mass_mₑ": 5.0, "hole_masses_by_direction_mₑ": {"in the ab plane": 3.3, "along c": "over 50"}, "hole_density_of_states_mass_mₑ": 6.7, "effective_density_of_valence_states_at_300_K_per_cm3": 4.4e+20, "valence_top_at": "zone-boundary point k = (0.5, 0, 0.5)", "distance_to_the_next_valence_band_of_its_spin_eV": 0.58, "distance_to_the_valence_top_of_the_other_spin_eV": 0.68}, "ground_state": {"method": "r²SCAN", "program": "our DFT code", "energy_above_hull_meV_per_atom": 0, "magnetic_order": "ferromagnetic", "kind_of_order_is_decided_in_this_method": false}, "repeats": [{"of": "a calculation of effective masses", "report": ["Carrier masses, on the structure that our DFT code relaxed, by BoltzTraP2 on VASP's bands in r²SCAN without spin–orbit coupling, whose gap is 0.77 eV. They are averaged over the carriers in all of a band edge's valleys at 300 K, with one relaxation time, and over magnetic domains. Below, k is in the reciprocal axes of the conventional cell.", "Electrons, whose edge lies at the zone-boundary point k = (0, 0, 1): 7.68 mₑ in the ab plane and 19.9 along c, with a harmonic mean of 9.66. Their band comes within 0.02 eV of that edge at the zone-boundary point k = (0.5, 0, 0.5), where the gap counts as direct. Their density-of-states mass, that of one band with both spins which would hold as many carriers as all their valleys do, is 8.46 mₑ. At the edge's own wavevector, the next band of its spin lies 0.19 eV higher. Among the states within 0.1 eV of the edge, that vertical distance falls to about 0.01 eV. The other spin's edge lies about 1.52 eV higher.", "Holes, whose edge lies at the zone-boundary point k = (0.5, 0, 0.5): 3.33 mₑ in the ab plane and 860 along c, with a harmonic mean of 4.99. Their density-of-states mass, that of one band with both spins which would hold as many carriers as all their valleys do, is 6.80 mₑ. At the edge's own wavevector, the next band of its spin lies 0.81 eV lower. Among the states within 0.1 eV of the edge, that vertical distance falls to about 0.58 eV. The other spin's edge lies about 0.69 eV lower.", "A mass over 50 mₑ is only rough, and the interpolation's noise can make it far too light.", "Each run chooses its own uniform k-mesh, which here has 320 points, so part of any difference from another run may be the mesh's.", "In reality an actinide's 5f bands are much changed by spin–orbit coupling and by correlation, which are left out, so the figures for any edge that is made of them are only a rough guide."], "run_times": {"this_calculation": ["BoltzTraP2, band interpolation and Boltzmann transport (12 atoms, 3 bands, 325 irreducible k-points): 6 s on 4 vCPUs (Intel Xeon)."]}}], "notes_on_the_results": {"notes": ["Holes, whose edge lies at the zone-boundary point k = (0.5, 0, 0.5): 3.31 mₑ in the ab plane and 800 along c, with a harmonic mean of 4.96. Their density-of-states mass, that of one band with both spins which would hold as many carriers as all their valleys do, is 6.72 mₑ. At the edge's own wavevector, the next band of its spin lies 0.82 eV lower. Among the states within 0.1 eV of the edge, that vertical distance falls to about 0.58 eV. The other spin's edge lies about 0.68 eV lower.", "The gap of these bands, 0.76 eV, is well under HSE06's, 2.21, so their edges may be other states than the real ones, or have other shapes.", "The remaining notes are on the crystal's structure and ground state.", "The ground state's moments on americium are the spins alone, without the orbital moments that spin–orbit coupling brings. The real moments on americium, and their order, may be quite different, or they may vanish.", "The magnetic order is undecided, since the lowest states are too close to rank with confidence.", "A distortion to a lower symmetry strains the crystal by up to 0.8%, which is averaged out in the structure that is given."], "on_the_method": {"known_error": "We have no test on magnets or on bands as narrow as its electrons' and holes', whose masses depend strongly on the functional, and whose real carriers often hop as small polarons."}}, "run_times": {"this_property": ["Our DFT code, r²SCAN single point with band energies, 5 runs (12 atoms, 245 k-points, spin-polarised): from 12 s (bands at 65 k-points) to 20 s (bands at 320 k-points) on 16 vCPUs (AMD EPYC), summing to 80 s.", "BoltzTraP2, band interpolation and Boltzmann transport (12 atoms, 3 bands, 322 irreducible k-points): 6 s on 4 vCPUs (AMD EPYC).", "Together these used 22 vCPU-minutes."]}}